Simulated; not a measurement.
{"formula": "Mg2Ir5ZnB2", "space_group": "P4/mbm", "property": "phonon spectrum", "method": {"name": "harmonic phonons by finite displacements in r²SCAN", "program": "The DFT code for the forces and phonopy 4.13 for the interpolation, with our own scripts for the force constants and sums", "known_error": "In our tests on crystals that r²SCAN makes metals without moments, the entropy at 298 K was typically 2% from the measured one and at worst 13% too low (13 crystals), the highest optical frequency at Γ, without any longitudinal shift, typically 4% and at worst 14% (14), and the zone's boundary wasn't tested."}, "notes": ["The force constants are from frozen waves at 7 distinct wavevectors, on a superlattice that is at least 11 Å across.", "The electrons are smeared by 0.15 eV, which weakens any anomaly that comes from the Fermi surface.", "The sums over the modes are given whether or not the crystal survives to each temperature, and leave out anharmonicity, thermal expansion and the electrons' part.", "The k-points can move a metal's low modes far: in our tests a denser mesh raised one by half in one metal, and made a large imaginary one real in another.", "An instability that the Fermi surface causes between the calculated wavevectors could be missed, as could a weak one to a uniform strain.", "The Debye temperature is that of a Debye spectrum with the same mean frequency, and can lie far from the usual one, which rests on the sound waves.", "Wavevectors q are in the reciprocal axes of the conventional cell.", "The values leave out spin–orbit coupling."], "caution": "Some of these results are doubtful; see the notes after them.", "structure": {"cell": {"a": 9.39, "c": 2.919}, "sites": [["Mg", "4g", 0.1767, 0.6767, 0], ["Ir", "2c", 0, 0.5, 0.5], ["Ir", "8j", 0.0707, 0.2152, 0.5], ["Zn", "2a", 0, 0, 0], ["B", "4g", 0.373, 0.873, 0]], "relaxed_in": "r²SCAN", "starting_structure": "a calculated one from the Materials Project"}, "values": {"has_imaginary_modes": false, "highest_frequency_cm-1": 693, "optical_frequencies_at_gamma_cm-1": [13, 65, 65, 68, 74, 74, 80, 80, 81, 84, 84, 88, 90, 96, 96, 96, 108, 114, 114, 131, 131, 131, 149, 180, 194, 194, 194, 202, 203, 204, 215, 215, 216, 217, 218, 219, 219, 243, 243, 253, 253, 291, 291, 291, 312, 441, 441, 529, 531, 534, 534, 541, 547, 562, 565, 581, 581], "frequencies_at_zone_boundary_cm-1": {"X": [37, 37, 46, 46, 58, 58, 71, 71, 75, 75, 77, 77, 82, 82, 94, 94, 97, 97, 103, 103, 111, 111, 123, 123, 144, 144, 174, 174, 201, 201, 202, 202, 211, 211, 215, 215, 216, 216, 223, 223, 246, 246, 249, 249, 292, 292, 302, 302, 440, 440, 530, 530, 535, 535, 551, 551, 554, 554, 581, 581], "M": [45, 45, 55, 55, 58, 58, 64, 64, 67, 67, 84, 84, 94, 94, 98, 98, 98, 98, 99, 99, 102, 102, 138, 138, 144, 144, 146, 146, 202, 202, 208, 208, 211, 211, 216, 216, 216, 216, 228, 228, 242, 242, 249, 249, 290, 290, 304, 304, 437, 437, 531, 531, 535, 535, 550, 550, 553, 553, 581, 581], "A": [85, 85, 99, 99, 102, 102, 103, 103, 113, 113, 116, 116, 117, 117, 123, 123, 144, 144, 149, 149, 155, 155, 158, 158, 167, 167, 176, 176, 190, 190, 197, 197, 204, 204, 231, 231, 233, 233, 255, 255, 284, 284, 286, 286, 343, 343, 346, 346, 417, 417, 458, 458, 462, 462, 471, 471, 628, 628, 688, 688], "Z": [88, 88, 92, 103, 103, 103, 105, 105, 106, 107, 119, 124, 125, 128, 128, 128, 136, 136, 136, 138, 156, 156, 157, 158, 169, 169, 174, 178, 193, 193, 199, 199, 203, 203, 230, 230, 235, 235, 251, 258, 278, 286, 286, 290, 340, 341, 341, 352, 413, 423, 456, 460, 460, 466, 468, 468, 627, 627, 683, 693], "R": [89, 89, 97, 97, 103, 103, 104, 104, 113, 113, 115, 115, 122, 122, 123, 123, 140, 140, 146, 146, 158, 158, 160, 160, 166, 166, 172, 172, 195, 195, 198, 198, 202, 202, 232, 232, 233, 233, 255, 255, 282, 282, 288, 288, 340, 340, 348, 348, 417, 417, 459, 459, 462, 462, 470, 470, 629, 629, 687, 687]}, "dispersion_cm-1": {"(ζ, 0, 0)": {"ζ = 0": [0, 0, 0, 12, 65, 65, 68, 74, 74, 80, 80, 81, 84, 84, 88, 90, 96, 96, 96, 108, 114, 114, 131, 131, 131, 149, 180, 194, 194, 194, 202, 203, 204, 215, 215, 216, 217, 218, 219, 219, 243, 243, 253, 253, 291, 291, 291, 312, 441, 441, 529, 531, 534, 534, 541, 547, 562, 565, 581, 581], "ζ = 1/4*": [21, 24, 24, 47, 63, 63, 65, 71, 73, 76, 79, 81, 81, 85, 90, 93, 96, 97, 99, 107, 109, 117, 127, 128, 137, 148, 173, 183, 198, 201, 202, 203, 206, 215, 215, 216, 216, 217, 221, 222, 243, 244, 251, 252, 291, 291, 294, 309, 440, 440, 529, 531, 533, 539, 541, 548, 559, 561, 581, 581], "ζ = 1/2": [37, 37, 46, 46, 58, 58, 71, 71, 75, 75, 77, 77, 82, 82, 94, 94, 97, 97, 103, 103, 111, 111, 123, 123, 144, 144, 174, 174, 201, 201, 202, 202, 211, 211, 215, 215, 216, 216, 223, 223, 246, 246, 249, 249, 292, 292, 302, 302, 440, 440, 530, 530, 535, 535, 551, 551, 554, 554, 581, 581]}, "(ζ, ζ, 0)": {"ζ = 0": [0, 0, 0, 12, 65, 65, 68, 74, 74, 80, 80, 81, 84, 84, 88, 90, 96, 96, 96, 108, 114, 114, 131, 131, 131, 149, 180, 194, 194, 194, 202, 203, 204, 215, 215, 216, 217, 218, 219, 219, 243, 243, 253, 253, 291, 291, 291, 312, 441, 441, 529, 531, 534, 534, 541, 547, 562, 565, 581, 581], "ζ = 1/4*": [18, 34, 45, 52, 62, 66, 67, 69, 70, 71, 77, 79, 83, 85, 92, 95, 97, 98, 100, 106, 107, 120, 120, 132, 138, 147, 164, 176, 201, 202, 203, 206, 206, 214, 215, 215, 216, 217, 222, 224, 243, 246, 249, 251, 291, 291, 297, 308, 439, 440, 529, 532, 532, 538, 544, 550, 557, 558, 581, 582], "ζ = 1/2": [45, 45, 55, 55, 58, 58, 64, 64, 67, 67, 84, 84, 94, 94, 98, 98, 98, 98, 99, 99, 102, 102, 138, 138, 144, 144, 146, 146, 202, 202, 208, 208, 211, 211, 216, 216, 216, 216, 228, 228, 242, 242, 249, 249, 290, 290, 304, 304, 437, 437, 531, 531, 535, 535, 550, 550, 553, 553, 581, 581]}, "(0, 0, ζ)": {"ζ = 0": [0, 0, 0, 12, 65, 65, 68, 74, 74, 80, 80, 81, 84, 84, 88, 90, 96, 96, 96, 108, 114, 114, 131, 131, 131, 149, 180, 194, 194, 194, 202, 203, 204, 215, 215, 216, 217, 218, 219, 219, 243, 243, 253, 253, 291, 291, 291, 312, 441, 441, 529, 531, 534, 534, 541, 547, 562, 565, 581, 581], "ζ = 1/4*": [62, 67, 67, 72, 86, 86, 95, 99, 99, 103, 104, 104, 107, 116, 117, 117, 121, 123, 127, 131, 142, 145, 145, 145, 149, 149, 155, 179, 192, 192, 201, 203, 212, 212, 233, 235, 235, 239, 242, 242, 283, 285, 285, 286, 288, 288, 293, 299, 428, 428, 477, 487, 488, 500, 500, 507, 624, 624, 633, 633], "ζ = 1/2": [88, 88, 92, 103, 103, 103, 105, 105, 106, 107, 119, 124, 125, 128, 128, 128, 136, 136, 136, 138, 156, 156, 157, 158, 169, 169, 174, 178, 193, 193, 199, 199, 203, 203, 230, 230, 235, 235, 251, 258, 278, 286, 286, 290, 340, 341, 341, 352, 413, 423, 456, 460, 460, 466, 468, 468, 627, 627, 683, 693]}}, "density_of_states": {"bin_width_cm-1": 40, "percent_of_modes": [1, 7, 20, 14, 8, 13, 6, 8, 2, 0, 3, 4, 3, 4, 2, 3, 1, 1]}, "mean_frequency_cm-1": 240, "mean_frequency_by_element_cm-1": {"Mg": 255, "Ir": 130, "Zn": 212, "B": 515}, "debye_temperature_of_the_mean_frequency_K": 461, "widest_gap_cm-1": 61, "branch_groups": [{"branches": 48, "range_cm-1": [0, 352], "kinetic_energy_percent": {"Ir": 62, "Mg": 25, "Zn": 12}}, {"branches": 12, "range_cm-1": [413, 693], "kinetic_energy_percent": {"B": 96}}], "zero_point_energy_meV_per_atom": 44.7, "vibrational_free_energy_meV_per_atom": {"50 K": 44, "100 K": 41, "200 K": 26, "298 K": 1, "600 K": -116, "1000 K": -329}, "vibrational_entropy_J_per_K_mol_atoms": {"50 K": 2.7, "100 K": 9.1, "200 K": 20.3, "298 K": 28.5, "600 K": 44.6, "1000 K": 57.0}, "isochoric_heat_capacity_J_per_K_mol_atoms": {"50 K": 5.8, "100 K": 12.8, "200 K": 19.1, "298 K": 21.7, "600 K": 24.0, "1000 K": 24.6}, "isochoric_specific_heat_at_298_K_J_per_g_K": 0.198, "mean_on_site_force_constant_N_per_m": {"Mg": 99, "Ir": 233, "Zn": 182, "B": 176}, "rms_displacement_along_one_axis_at_298_K_Å": null, "rms_displacement_along_one_axis_at_0_K_Å": null, "rms_displacement_by_axis_at_298_K_Å": null}, "ground_state": {"method": "r²SCAN", "program": "dft", "energy_above_hull_meV_per_atom": 0, "magnetic_order": "none"}, "notes_on_the_results": {"notes": ["No mode is imaginary at the wavevectors that were calculated. Between them the interpolation dips to 11i cm⁻¹ in a few modes, which is probably its own error. Calculated directly at q = (1/8, 1/8, 0), where it gave 11i, the lowest mode is 12 cm⁻¹.", "The zone's boundary is listed only where a wave doubles the cell. The softest mode there has 90% of its kinetic energy on Ir, and moves the atoms mostly perpendicular to c.", "The displacements are unsettled and may be far off, and the sums at 50 to 200 K are less sure than the rest, since they rest on the longest waves, which the interpolation makes too soft.", "The dispersion's lines are in the reciprocal axes of the conventional cell, and run from Γ up to the wave that doubles the primitive cell. A point with * is interpolated, which is least sure for the lowest branches, and can make a real mode imaginary. Here the interpolation may well make the lowest modes too soft."]}, "run_times": {"this_property": ["r²SCAN single point, 74 runs: from 10 s (20 atoms, 384 k-points) to 26 min (160 atoms, 48 k-points) on 16 vCPUs, summing to 5.7 h.", "phonopy, phonon spectrum and thermal properties from given force constants (20 atoms): 3 s on 4 vCPUs (AMD EPYC).", "phonopy, phonon density of states from given force constants (20 atoms): 2 s on 4 vCPUs (AMD EPYC).", "phonopy, phonon dispersion from given force constants (20 atoms): 1 s on 4 vCPUs (AMD EPYC).", "Together these used 92 vCPU-hours."]}}